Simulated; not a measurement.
{"formula": "ErSi", "space_group": "Cmcm", "property": "relaxed structure and ground state", "method": {"name": "rev-vdW-DF2", "program": "VASP 6.6.1", "in_general": "The crystal is relaxed with density functional theory in VASP, a plane-wave PAW code, using rev-vdW-DF2, a nonlocal van der Waals functional, with spin. DFT starts from a learned potential's guess (PET-MAD or PET-OMat) where that lies near the starting structure, and from the starting structure too where the guess goes far. A few collinear magnetic orders are tried wherever a moment survives, and the relaxation keeps the starting symmetry unless such an order lowers it. All this is at 0 K, for perfectly ordered crystals, without zero-point energy, spin–orbit coupling or a Hubbard U. VASP gives the energies, forces and stresses, and our own optimiser moves the atoms and the cell, with the stress corrected for the finite cutoff.", "caveats": ["Holding 4f in the core can leave false steps in formation energy against La and Lu, which keep it in the valence. We haven't measured them in rev-vdW-DF2. A frozen 4f shell overstates the lanthanides' contraction. In our r²SCAN tests against measured cells, insulators' volumes were typically 2% too large with Pr or Nd and 1 to 2% too small with Dy to Tm, against 0.5% too large with Y, La or Lu.", "Our PAW files hold the 4f electrons of Er in the core, as those of a trivalent ion, so its 4f moments and levels are left out unless a method treats that shell by name."]}, "notes": ["Er is calculated as trivalent, with its 4f electrons held in the core, so their moment and levels are left out.", "Holding 4f in the core can leave false steps in formation energy against La and Lu, which keep it in the valence. We haven't measured them in rev-vdW-DF2. A frozen 4f shell overstates the lanthanides' contraction. In our r²SCAN tests against measured cells, insulators' volumes were typically 2% too large with Pr or Nd and 1 to 2% too small with Dy to Tm, against 0.5% too large with Y, La or Lu."], "values": {"volume_Å3_per_atom": 20.68, "density_g_per_cm3": 7.84, "formation_energy_eV_per_atom": -0.845, "band_gap_eV": 0.0, "magnetic_order_without_4f_moments": "none"}, "structure": {"cell": {"a": 4.208, "b": 10.383, "c": 3.788}, "sites": [["Er", "4c", 0, 0.1406, 0.25], ["Si", "4c", 0, 0.4219, 0.25]], "relaxed_in": "rev-vdW-DF2", "starting_structure": "a measured one from the Crystallography Open Database", "before_relaxation": {"space_group": "Cmcm", "cell": {"a": 4.195, "b": 10.353, "c": 3.779}, "sites": [["Er", "4c", 0, 0.142, 0.25], ["Si", "4c", 0, 0.413, 0.25]]}}, "measured": ["Measured at an unlisted temperature: a = 4.195 Å, b = 10.353 Å and c = 3.779 Å (Thuéry et al., Journal of Magnetism and Magnetic Materials 109, 197, 1992; COD 1528129). The relaxed volume is 0.8% larger. In the measured cell, the relaxed fractional coordinates put every atom within 0.10 Å of its measured place."], "notes_on_the_results": {"notes": ["Relaxed ErSi: space group Cmcm, 4 atoms in the primitive cell, 20.68 Å³ per atom, 7.84 g/cm³", "Neighbours: Er has 7 Si (4 at 2.90, 1 at 2.92 and 2 at 3.10 Å) and 6 Er (2 at 3.48 and 4 at 3.63 Å). Si has 2 Si at 2.49 Å (99° apart) and 7 Er (4 at 2.90, 1 at 2.92 and 2 at 3.10 Å).", "Formation energy: −0.845 eV per atom, from hcp Er (space group P6_3/mmc) and Si (space group Fd-3m).", "Magnetism: no moments. No lower state came from starting with parallel spins. Er's 4f moment is left out, since its 4f electrons are held in the core.", "Band gap (rev-vdW-DF2): none, so it is a metal. The density of states at the Fermi level, averaged over about 0.1 eV, is 0.49 per eV per atom."]}, "run_times": {"this_calculation": ["VASP, rev-vdW-DF2 single point, 3 runs (4 atoms, light settings): from 20 s (270 k-points) to 29 s (270 k-points, spin-polarised) on 16 vCPUs, summing to 76 s.", "The learned potential PET-OMat, finite-difference Hessian to precondition DFT's relaxation, 2 runs (4 atoms): 10 to 11 s each on 4 vCPUs (AMD EPYC).", "VASP, rev-vdW-DF2 relaxation, 2 runs (4 atoms, 3 steps): 54 s (216 k-points) and 2.7 min (1,408 k-points) on 16 vCPUs.", "VASP, rev-vdW-DF2 single point with band energies (4 atoms, 576 k-points, bands at 220 k-points): 53 s on 16 vCPUs (Intel Xeon).", "Together these used 93 vCPU-minutes."]}}